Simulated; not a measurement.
{"formula": "InGaP2", "space_group": "R3m", "property": "point defect", "of": {"defect": "O on P's site", "site": ["P", "3a", 0, 0, 0.6187]}, "method": {"name": "r²SCAN supercell at one k-point, searched from several starting structures in PBEsol, corrected for its size, and set against HSE06's band edges", "program": "VASP 6.6.1, with our DFT code for the band edges and the permittivity, and pydefect 0.10.1 for the correction", "known_error": "Twenty donors' levels were 0.15 eV from measured ones on average, but the seven deeper than 0.1 eV were 0.4 off and the worst 1.4; formation energies were 0.5 eV off for Schottky and Frenkel pairs, nearly all in halides, and a like calculation of neutral oxygen vacancies was 0.8 eV off."}, "notes": ["O₂ is taken as no richer than at 1000 K and 1 bar, and all else is at 0 K."], "caution": "Some of these results are doubtful; see the notes after them.", "structure": {"cell": {"a": 4.014, "c": 19.761}, "sites": [["In", "3a", 0, 0, 0], ["Ga", "3a", 0, 0, 0.4997], ["P", "3a", 0, 0, 0.1293], ["P", "3a", 0, 0, 0.6187]], "relaxed_in": "r²SCAN", "starting_structure": "a calculated one from the Materials Project"}, "values": {"host_band_gap_eV": 1.49, "stable_charges": [1, 0, -1], "transition_levels": [{"charges": "+1/0", "above_valence_band_eV": 1.17, "below_conduction_band_eV": 0.32}, {"charges": "0/-1", "above_valence_band_eV": 1.21, "below_conduction_band_eV": 0.28}], "formation_energy_with_fermi_level_at_valence_band_top_eV": {"+1": 0.33, "0": 1.5, "-1": 2.71, "-2": 4.86}, "formation_energy_with_fermi_level_in_mid_gap_eV": 1.08, "growth_for_these_energies": {"favours_the_defect": "most", "chemical_potentials_from_elements_at_0_K_eV": {"O": -3.28, "P": -0.76}, "in_equilibrium_with": ["the phases into which the crystal would decompose, in its place", "elemental In", "solid GaP from the Materials Project", "solid InP from the Materials Project", "solid Ga₂O₃ from the Materials Project"]}, "unpaired_electrons": {"+1": 0, "0": 1, "-1": 0}, "capture_of_a_carrier": {"charge_before": 0, "captures": "hole", "zero_phonon_line_eV": 1.17, "relaxation_energy_eV": 0.26, "mean_phonon_energy_meV": 29, "huang_rhys_factor": 9.2, "classical_barrier_to_nonradiative_capture_eV": 0.78, "emission_peak_if_radiative_eV": 0.9, "emission_width_at_300_K_eV": 0.29}}, "ground_state": {"method": "r²SCAN", "program": "our DFT code", "energy_above_hull_meV_per_atom": 42, "magnetic_order": "none"}, "notes_on_the_results": {"notes": ["Charges from +1 to −3 were calculated, in a supercell of 48 atoms whose images lie 10.6 Å apart. There, at one mean-value k-point, away from Γ, VASP relaxed 20 defect structures with PBEsol, and then, with r²SCAN, the best at each charge that the defect held. A relaxation stops, often at its first step in the second functional, once it is predicted to gain under 4 meV more in the first or 8 meV in the second, and that gain is counted. One that runs out of steps may have up to 50 meV left. The size correction (after Kumagai and Oba) uses a static permittivity of 12.2 to 12.4 by axis. Of two sites it is on the one that is lowest at a charge of +1, by 1.44 eV in PBEsol. Its other charges were started only there, and on another site its levels may differ.", "Aligned by the mean electrostatic potential, HSE06's valence-band top lies 0.25 eV below r²SCAN's, and its conduction-band bottom 0.17 eV above r²SCAN's, whose gap is 1.07 eV with the supercell's settings. Unless it is said below, a deep level stays put while those edges move, so its depth changes by that edge's shift.", "At a charge of +1, it has 1 Ga at 2.08 Å and 3 In at 2.32 Å, where P had 1 Ga at 2.35 Å and 3 In at 2.50 Å. At a charge of 0, with one unpaired electron and 56% of the atoms' spin on three In, one O, one Ga and one P, it has 1 Ga at 2.00 Å and 3 In at 2.30 Å, where P had 1 Ga at 2.35 Å and 3 In at 2.50 Å. At a charge of −1, it has 1 Ga at 1.91 Å and 3 In at 2.24 to 2.37 Å, where P had 1 Ga at 2.35 Å and 3 In at 2.50 Å, and lies 0.5 Å off the site.", "These energies put the crystal 42 meV per atom above its competing phases of other formulas, so it is taken as level with them, which narrows the chemical potentials' range or fixes them.", "At a charge of 0 the defect can capture a hole from the valence-band top, which frees 1.17 eV. The atoms then move, by 2.6 amu^½ Å in mass-weighted distance, and give 0.26 eV to phonons, so the emission peaks at 0.90 eV. Of that relaxation, 0.05 eV is the correction for the cell's size, mostly for the ions' polarisation beyond it. The motion and its forces are only those within the cell. By the forces that set off that motion, the phonons' mean energy is 29 meV, and so the Huang–Rhys factor is 9.2. That makes the band 0.20 eV wide at half its height in the cold, and 0.29 eV at 300 K. The two states' parabolas cross 0.78 eV up, which is the classical barrier to capture without light. Any error in HSE06's gap passes into these energies. Stiff modes rule the phonons' mean energy, so the Huang–Rhys factor is a lower bound. In our tests in GaN, this method's emission peaks were 0.15 to 0.9 eV too low.", "With the Fermi level at the valence-band top, the formation energy is 7.17 eV at a charge of −3. By these runs that charge is never stable, and in a larger cell the defect may not keep it.", "The charge 0 is stable by only 0.02 eV, which is within this method's error, so it may not be stable at all. Only the nearest neighbours are listed, so longer bonds may be left out.", "The remaining notes are on the crystal's structure and ground state.", "Another structure of this formula, one from Alexandria in space group I-42d, lies 30 meV per atom below the crystal.", "At its size, the gap in r²SCAN is typically 20 to 40% too narrow, by our tests, and can be under half the real one."]}, "run_times": {"this_property": ["Our DFT code, r²SCAN single point (4 atoms, 108 k-points): 6 s on 4 vCPUs (AMD EPYC).", "Our DFT code, HSE06 single point with band energies (4 atoms, 196 k-points, bands at 1 k-point): 26 s on 16 vCPUs (AMD EPYC).", "Our DFT code, r²SCAN single point with band energies (4 atoms, 196 k-points, bands at 4 k-points): 5 s on 4 vCPUs (AMD EPYC).", "Our DFT code, r²SCAN DFPT Γ-point phonons, permittivity and Born charges with their ground state (4 atoms, 256 k-points, 864-point k-mesh for the density and further k-points of its own for the field's response): 25 s on 16 vCPUs (AMD EPYC).", "pydefect, finite-size charge corrections, 23 runs: 2 to 3 s each on 4 vCPUs (AMD EPYC), summing to 63 s.", "Its runs, timed or not, include those on the perfect crystal, and any on an element, but not those behind its hull of competing phases."]}}